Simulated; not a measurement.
{"reaction": "[ZnHMe]2 → 2 ZnHMe", "what": "Splitting the dimer of hydrido(methyl)zinc, in the gas", "ligands": {"Me": "methyl"}, "about": "Each species is calculated as one uncharged molecule in vacuum, in its lowest form found, whatever its form in a real solid, liquid or vapour. Molecules are chosen to fill series, and some have never been made.", "series": ["Splitting the dimer of ZnMeZ, in the gas", "Splitting the dimer of ZnHZ, in the gas"], "method": {"program": "The DFT code, in Gaussian basis sets, with all electrons and scalar relativity (X2C).", "structures": "Shapes, conformers and spins were searched with the learned potential OrbMol-v2. The lowest few of each spin were then relaxed in PBE0-D3(BJ), which also gave the harmonic vibrations. That used x2c-TZVPPall on C and H, and the energies' basis on other atoms.", "energies": "Single points on those structures, each with a search for lower electronic states, in x2c-TZVPPall (quadruple zeta from K on) with added diffuse functions, and with no counterpoise correction. Open shells are unrestricted, and so is a singlet where that lowers it. Each species has the spin that is lowest in ωB97M-V, which is the main method. ωB97M(2) is a double hybrid.", "CCSD(T)": "On restricted Hartree–Fock orbitals, in x2c-TZVPPall, plus MP2's change on going to x2c-QZVPPall with added diffuse functions. Hf to Hg instead have cc-pwCVTZ-PP and cc-pwCVQZ-PP, with core potentials. The valence is correlated, with any shells just under it, and the rest is frozen. It isn't extrapolated to a complete basis.", "thermal_terms": "An ideal gas at 1 bar, of rigid rotors with PBE0-D3(BJ)'s unscaled harmonic vibrations. The entropy of modes under about 100 cm⁻¹ is damped by Grimme's formula. Only one conformer counts, so entropies and free energies of floppy molecules are rough. All the methods share these terms, and the spin–orbit shift.", "charges_and_bond_orders": "Intrinsic charges and spin populations come from the DFT code's own form of intrinsic atomic orbitals, and bond orders are Wiberg–Mayer indices in similar orbitals.", "spin_orbit_coupling": "Only degenerate radicals' first-order lowering is counted, from their PBE0 orbitals, or for a free atom from the DFT code's built-in PBE atom."}, "check_against_measurements": "This reaction counts as unchecked, as the check had too few cases like it. On 20 measured enthalpies of splitting dimers (halides of Li, Na, K, Al, Ga, In, Sn and Fe, and Al2Me6), ωB97M-V is off by a mean of 5 kJ/mol (3.1%), and passes the marks that were set beforehand.", "check_of_the_search": "Of 139 random reactions that were searched again, with 2.5 times the effort and other random starts, 0 of 263 species and 2 of 32 saddles came out over 4 kJ/mol lower. The largest fall in a barrier was 41 kJ/mol (13%). The reaction enthalpies moved by a mean of 0.1 kJ/mol (0.04%). That leaves out 1 whose repeat hadn't ended.", "products_less_reactants": {"enthalpy_at_298_K_kJ_per_mol": {"ωB97M-V": 32.2, "PBE0-D3(BJ)": 40.3, "r²SCAN-D4": 44.5, "ωB97M(2)": 39.8, "CCSD(T)": 43.2}, "agreement": "The 5 values agree on its sign. They span 12 kJ/mol, or 38% of ωB97M-V's.", "its_parts_kJ_per_mol": {"ωB97M-V electronic energy": 37.7, "spin–orbit shift": 0.0, "PBE0-D3(BJ) zero-point energy": -3.3, "heating to 298 K": -2.1}, "PBE0-D3(BJ)_entropy_at_298_K_J_per_mol_K": 117, "ωB97M-V_Gibbs_energy_at_1_bar_kJ_per_mol": {"298 K": -3, "500 K": -31, "700 K": -59}, "D3(BJ)_dispersion's_part_of_PBE0's_value_kJ_per_mol": 6.4}, "ceilings_on_the_rate": {"method": "A rough ceiling, as no path was searched: the equilibrium constant, times the rate at which the two products would rejoin if every collision of hard spheres 5 Å across did so, and at most kT/h. A barrier to rejoining, a change of spin or the need to line up makes the real rate lower, perhaps by powers of ten. It's the forward rate alone, in the high-pressure limit, so a small molecule at a reactor's pressure can be far slower, and a surface far faster. The rates aren't checked against measurements, and an error of 10 kJ/mol changes one 8-fold at 300 °C. The methods share their entropies, whose error can be tenfold too, and isn't in the spread.", "200 °C": {"log10_of_the_rate_per_s": {"ωB97M-V": 12.4, "PBE0-D3(BJ)": 11.5, "r²SCAN-D4": 11.1, "ωB97M(2)": 11.6, "CCSD(T)": 11.2}, "spread_across_methods_in_powers_of_ten": 1.4, "in_ωB97M-V": {"set_by": "the products' parting", "ΔH_kJ_per_mol": 30, "log10_of_the_prefactor_of_exp(−ΔH/RT)_per_s": 15.8}}, "300 °C": {"log10_of_the_rate_per_s": {"ωB97M-V": 13.1, "PBE0-D3(BJ)": 12.4, "r²SCAN-D4": 12.1, "ωB97M(2)": 12.5, "CCSD(T)": 12.2}, "spread_across_methods_in_powers_of_ten": 1.0, "at the cap that kT/h sets": ["ωB97M-V"]}, "400 °C": {"log10_of_the_rate_per_s": {"ωB97M-V": 13.1, "PBE0-D3(BJ)": 13.1, "r²SCAN-D4": 12.7, "ωB97M(2)": 13.1, "CCSD(T)": 12.8}, "spread_across_methods_in_powers_of_ten": 0.4, "at the cap that kT/h sets": ["ωB97M-V"]}}, "species": [{"species": "[ZnHMe]2", "name": "hydrido(methyl)zinc dimer", "formula": "C2H8Zn2", "spin": "singlet", "starts_relaxed": {"by the learned potential": 64, "by DFT, until clearly higher": 5}, "in_PBE0-D3(BJ)": {"bonds_to_the_centre": [{"ligand": "H", "count": 2, "binds": "bridging", "distances_Å": {"Zn–H": [1.733, 1.755]}, "sum_of_those_bonds'_orders": 0.41, "ligand's_intrinsic_charge_e": -0.65}, {"ligand": "Me", "count": 2, "distances_Å": {"Zn–C": 1.932}, "bond_order": 0.59, "relaxed_force_constant_N_per_m": 228, "ligand's_intrinsic_charge_e": -0.56}], "angles_degrees": {"C–Zn–H": [132, 136], "H–Zn–H": [91]}, "distance_between_the_centres_Å": 2.435, "bond_order_between_the_centres": 0.05, "centre's_charge_e": {"intrinsic": 1.21, "Bader": 0.82}, "dipole_moment_D": 0.0, "highest_filled_level_eV": -7.46, "orbital_gap_eV": 5.96, "zero_point_energy_kJ_per_mol": 220.9, "entropy_at_298_K_J_per_mol_K": 389, "strongest_harmonic_infrared_bands_[cm⁻¹,km/mol]": [[570, 44], [728, 173], [1115, 839], [1202, 77], [1220, 358]], "atoms_Å": "Zn 0.000 0.000 0.000; H 1.247 -0.443 -1.119; C -1.644 -0.787 0.640; H -2.494 -0.153 0.378; H -1.624 -0.876 1.728; H -1.810 -1.777 0.214; Zn 2.059 1.067 -0.742; H 0.812 1.511 0.375; C 3.704 1.852 -1.379; H 4.555 1.228 -1.098; H 3.695 1.924 -2.468; H 3.860 2.850 -0.968"}}, {"species": "ZnHMe", "name": "hydrido(methyl)zinc", "formula": "CH4Zn", "spin": "singlet", "starts_relaxed": {"by the learned potential": 24, "by DFT, until clearly higher": 3}, "in_PBE0-D3(BJ)": {"bonds_to_the_centre": [{"ligand": "H", "count": 1, "distances_Å": {"Zn–H": 1.526}, "bond_order": 0.55, "relaxed_force_constant_N_per_m": 220, "ligand's_intrinsic_charge_e": -0.51}, {"ligand": "Me", "count": 1, "distances_Å": {"Zn–C": 1.926}, "bond_order": 0.51, "relaxed_force_constant_N_per_m": 231, "ligand's_intrinsic_charge_e": -0.58}], "angles_degrees": {"C–Zn–H": [180]}, "centre's_charge_e": {"intrinsic": 1.1, "Bader": 0.77}, "dipole_moment_D": 0.49, "highest_filled_level_eV": -7.56, "orbital_gap_eV": 7.21, "zero_point_energy_kJ_per_mol": 108.8, "entropy_at_298_K_J_per_mol_K": 253, "strongest_harmonic_infrared_bands_[cm⁻¹,km/mol]": [[438, 75], [574, 15], [706, 131], [1940, 223], [3123, 22]], "atoms_Å": "Zn 0.000 0.000 0.000; H -0.489 -0.570 1.329; C 0.618 0.719 -1.676; H -0.087 0.501 -2.482; H 1.585 0.294 -1.955; H 0.734 1.804 -1.620"}}], "notes_on_the_results": {"remarks": ["The dimer is bridged by 2 H."]}, "run_times": ["search over shapes, conformers and spins, with the learned potential OrbMol-v2, 2 runs (6 to 12 atoms): 21 to 90 s each on 4 vCPUs (AMD EPYC, Intel Xeon).", "PBE0-D3(BJ) relaxations and vibrations, in the DFT code, 2 runs (6 to 12 atoms): 71 to 496 s each on 4 vCPUs (AMD EPYC).", "single points in four functionals, with PBE0's charges and bond orders, in the DFT code, 2 runs (6 to 12 atoms): 38 to 95 s each on 4 vCPUs (AMD EPYC).", "CCSD(T) in a triple-zeta basis, and MP2 in a quadruple-zeta one, in the DFT code (12 atoms): 97 s on 16 vCPUs (AMD EPYC).", "CCSD(T) in a triple-zeta basis, and MP2 in a quadruple-zeta one, in the DFT code (6 atoms): 12 s on 8 vCPUs (AMD EPYC)."]}